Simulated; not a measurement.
{"material": "A free film of brookite (Pbca) TiO2 with (210) faces, 5 layers of cations thick, at its crystal's own lattice, bare", "series": ["A free film of brookite (Pbca) TiO2 with (210) faces, at its crystal's own lattice, bare. What changes is the thickness."], "method": "Plane-wave PAW DFT in VASP 6.6.1, with static nuclei and a 600 eV cutoff, on a neutral periodic film of Ti40O80 with 14 Å of vacuum and a dipole correction. It was cut from the crystal's r²SCAN+rVV10 structure (indexed on a cell of 9.167, 5.441 and 5.123 Å at 90.0°, 90.0° and 90.0°), with a face of 5.123 × 14.229 Å at 90.0°. Energies are on a 2×1 k-mesh that is shifted off Γ. Levels are on a 2×2 one with Γ, which can miss a band's edge, and so are HSE06's energies, as differences from r²SCAN+rVV10's. One-shot HSE06 is HSE06's energy and levels on r²SCAN+rVV10's orbitals, without self-consistency. There is no vibrational energy, substrate or electrode. The learned potential PET-MAD, with an electrostatic term of ours, relaxed 860 arrangements of a face on 2 cuts of the crystal, with the inside held, and then 27 whole films. With its steps, r²SCAN+rVV10 relaxed 1 structure. No larger cell was searched, and no other phase unless the film fell into it. Every atom was free, with no symmetry. The other functionals' values are single points on that structure and on its crystal's. By our own marks, a film keeps its phase if at most a twentieth of its middle layers' bonds break, as few are new, and as vectors they lie within 0.35 Å of the crystal's on average. A bond that moves by over 1.2 Å counts as broken.", "known_errors": ["r²SCAN+rVV10's bare surface energies, as means over Wulff shapes, against 17 measured on oxides, nearly all by calorimetry on powders: 28% off on average (our mark is 25%), and 7 are too large in size; the changes between them are 79% off (mark 50%), and 37 of 49 go the right way. This missed our marks. The measurements disagree too: monoclinic ZrO2 has 3.45 J/m² by its heat of solution (Radha et al., 2009), and 1.93 by that of adsorbing water (Drazin and Castro, 2015).", "r²SCAN+rVV10's shifts of the outer atoms, against 18 from diffraction on TiO2, Al2O3, MgO and ZnO: 64% off on average (our mark is 40%), and 12 are too large in size; 16 of 18 have the right sign. This missed our marks.", "The crystals' ionisation energies in HSE06, one-shot or self-consistent, against 9 from photoemission on oxides and GaN: 7% off on average (our mark is 10%), and 3 are too large in size; the changes between them are 71% off (mark 50%), and 24 of 27 go the right way. This missed our marks.", "A search with twice the effort, from another seed, found a lower form, by over 0.02 J/m², in 0 of 40 bare films that keep their phase. The largest gain was 0.00 J/m², or 0% of their mean surface energy.", "The records give the forms so found, but a film with no such start may have missed as much.", "In PBEsol, Quantum ESPRESSO's energies for each area differ from VASP's by 1.1% on average, in 82 of our bare films.", "On average over the 83 of our bare TiO2 films that had both, one-shot HSE06 differs from self-consistent HSE06 by 1.2% in the energy for each area, -0.04 eV (-0.4%) in the ionisation energy and +0.40 eV (+10.1%) in the gap.", "All these functionals put the anatase, brookite and α-PbO₂-type crystals under rutile, but calorimetry has the first two 27 and 7 meV per cation over it (Ranade et al., 2002), so comparisons of TiO2's phases are biased against rutile."], "thickness_at_the_crystal's_density_nm": 1.75, "r²SCAN+rVV10_phase": "Of the 72 bonds that its middle has as cut, it has broken 0, and it has made 0 new. As vectors they lie 0.09 Å from the crystal's. The coordination there is 5.9. So it keeps its phase.", "energies": {"about": "The film's energy over that of its crystal, for the area of its two faces, so it's their mean.", "surface_energy_J_per_m2": {"r²SCAN+rVV10": 1.122, "r²SCAN": 0.919, "PBEsol": 0.803, "LDA": 0.978, "one-shot HSE06": 0.781, "spread_as_percent_of_the_main_value": 30}, "the_compound's_usual_phase": "rutile (P4₂/mnm)", "the_film's_energy_over_that_phase's_crystal_meV_per_cation": {"r²SCAN+rVV10": 239.5, "r²SCAN": 180.4, "PBEsol": 140.7, "LDA": 190.9, "one-shot HSE06": 135.1}, "its_own_crystal's_part_of_that_meV_per_cation": {"r²SCAN+rVV10": -15.8, "r²SCAN": -28.7, "PBEsol": -41.9, "LDA": -31.7, "one-shot HSE06": -42.7}}, "r²SCAN+rVV10_stress": {"about": "The film's stress beyond its crystal's, as the mean of its two faces. It's positive where a face would shrink, and x is along the cell's first axis.", "surface_stress_N_per_m": {"xx": -2.96, "yy": 0.09, "xy": 0.0}}, "levels_eV": {"the_top's_vacuum_over_the_bottom's": {"r²SCAN+rVV10": 0.0, "r²SCAN": 0.0, "PBEsol": 0.0, "LDA": 0.0}, "about_the_edges": "Against the vacuum beside each face. The film's own edges are its last filled and first empty levels, wherever in the film they lie. The crystal's edges are those of the bulk, placed by the mean potential at the middle layers' cations, so they leave out surface states and confinement.", "the_film's_own_edges": {"r²SCAN+rVV10": {"top": {"ionisation_energy": 7.52, "electron_affinity": 4.87}, "bottom": {"ionisation_energy": 7.53, "electron_affinity": 4.88}, "gap": 2.65}, "one-shot HSE06": {"top": {"ionisation_energy": 8.22, "electron_affinity": 4.04}, "bottom": {"ionisation_energy": 8.22, "electron_affinity": 4.04}, "gap": 4.18}}, "the_crystal's_edges": {"r²SCAN+rVV10": {"top": {"ionisation_energy": 7.54, "electron_affinity": 4.82}, "bottom": {"ionisation_energy": 7.54, "electron_affinity": 4.82}, "gap": 2.72}, "one-shot HSE06": {"top": {"ionisation_energy": 8.23, "electron_affinity": 4.0}, "bottom": {"ionisation_energy": 8.23, "electron_affinity": 4.0}, "gap": 4.23}}}, "r²SCAN+rVV10_structure": {"about": "Coordinations are Hoppe's effective ones, with their weighted bond lengths. An anion's charge is Bader's, with its hydrogens'. A face's anions are those down to 1.2 Å under its outer layer of cations.", "space_group_within_0.05_A": "P2_1/c", "its_cut_leaves_two_like_faces": true, "the_crystal": {"coordination": 5.8, "bond_A": 1.943, "bader_charge_e": 2.35, "anions": ["16 O on 3 cations at 1.96 Å, -1.18 e"]}, "layers_of_cations_from_the_top": {"coordination": [5.1, 5.8, 5.9, 5.8, 5.1], "bond_A": [1.913, 1.941, 1.943, 1.941, 1.913], "bader_charge_e": [2.3, 2.35, 2.35, 2.35, 2.3]}, "spacings_between_them_A": [3.497, 3.481, 3.481, 3.497], "their_changes_from_the_crystal's_percent": [-0.2, -0.7, -0.7, -0.2], "each_face's_anions_and_any_foreign_ones_inside": {"top": ["4 O on 2 cations at 1.83 Å, -1.03 e", "10 O on 3 cations at 1.95 Å, -1.19 e"], "bottom": ["4 O on 2 cations at 1.83 Å, -1.03 e", "10 O on 3 cations at 1.95 Å, -1.19 e"]}, "cell_A": [[5.123, 0.0, 0.0], [0.0, 14.229, 0.0], [0.0, 0.0, 30.3]], "fractional_positions": {"O": "0.4457 0.1433 0.7694; 0.0523 0.6433 0.7694; 0.8371 0.3989 0.7675; 0.6611 0.8988 0.7675; 0.3207 0.4623 0.7501; 0.1774 0.9623 0.7501; 0.9686 0.2181 0.7446; 0.5294 0.7181 0.7446; 0.4652 0.3022 0.7226; 0.0329 0.8022 0.7226; 0.8121 0.0587 0.7179; 0.6860 0.5587 0.7179; 0.3177 0.1151 0.6908; 0.1803 0.6150 0.6908; 0.9641 0.3811 0.6890; 0.5339 0.8811 0.6890; 0.4640 0.4338 0.6559; 0.0340 0.9338 0.6559; 0.6853 0.1968 0.6542; 0.8129 0.6969 0.6542; 0.1881 0.2576 0.6304; 0.3101 0.7576 0.6304; 0.9650 0.5139 0.6235; 0.5330 0.0139 0.6235; 0.4582 0.5954 0.6067; 0.0399 0.0954 0.6067; 0.8159 0.3528 0.6003; 0.6821 0.8529 0.6003; 0.3179 0.4114 0.5763; 0.1800 0.9114 0.5763; 0.5392 0.1770 0.5747; 0.9589 0.6769 0.5746; 0.0371 0.2267 0.5406; 0.4609 0.7267 0.5406; 0.6845 0.4919 0.5384; 0.8135 0.9919 0.5384; 0.3136 0.0511 0.5151; 0.1845 0.5511 0.5151; 0.5371 0.3080 0.5084; 0.9609 0.8080 0.5084; 0.4610 0.8893 0.4916; 0.0371 0.3893 0.4916; 0.6845 0.1462 0.4849; 0.8135 0.6462 0.4849; 0.1846 0.2055 0.4616; 0.3135 0.7055 0.4616; 0.9609 0.9705 0.4594; 0.5372 0.4705 0.4594; 0.4589 0.0203 0.4254; 0.0392 0.5203 0.4253; 0.8179 0.2858 0.4237; 0.6802 0.7858 0.4237; 0.3156 0.3444 0.3997; 0.1824 0.8444 0.3997; 0.9581 0.1018 0.3933; 0.5399 0.6018 0.3933; 0.4650 0.1833 0.3765; 0.0331 0.6833 0.3765; 0.6881 0.4396 0.3696; 0.8100 0.9396 0.3696; 0.3128 0.0005 0.3458; 0.1853 0.5005 0.3458; 0.9639 0.2634 0.3441; 0.5341 0.7634 0.3441; 0.4640 0.3162 0.3110; 0.0339 0.8162 0.3110; 0.6805 0.0822 0.3092; 0.8176 0.5822 0.3092; 0.1861 0.1386 0.2821; 0.3119 0.6386 0.2821; 0.9649 0.3951 0.2774; 0.5330 0.8951 0.2774; 0.0295 0.9792 0.2554; 0.4685 0.4792 0.2554; 0.8205 0.2350 0.2499; 0.6774 0.7350 0.2499; 0.3368 0.2986 0.2325; 0.1610 0.7985 0.2325; 0.5524 0.0540 0.2306; 0.9456 0.5539 0.2306", "Ti": "0.1612 0.0964 0.7421; 0.3368 0.5964 0.7421; 0.1130 0.3467 0.7403; 0.3851 0.8467 0.7403; 0.6351 0.1823 0.7202; 0.8630 0.6823 0.7201; 0.6382 0.4285 0.7186; 0.8599 0.9285 0.7186; 0.1535 0.3894 0.6304; 0.3445 0.8894 0.6304; 0.3717 0.1368 0.6285; 0.1264 0.6367 0.6285; 0.8598 0.2239 0.6004; 0.6383 0.7240 0.6004; 0.8601 0.9766 0.6003; 0.6380 0.4766 0.6003; 0.3560 0.1807 0.5170; 0.1420 0.6807 0.5169; 0.3659 0.4284 0.5143; 0.1321 0.9284 0.5143; 0.8659 0.2689 0.4857; 0.6321 0.7689 0.4857; 0.6419 0.0167 0.4831; 0.8561 0.5167 0.4831; 0.1379 0.2206 0.3997; 0.3601 0.7207 0.3997; 0.1382 0.9733 0.3996; 0.3598 0.4733 0.3996; 0.6264 0.0604 0.3715; 0.8717 0.5604 0.3715; 0.6534 0.3078 0.3696; 0.8447 0.8077 0.3696; 0.1380 0.2689 0.2814; 0.3599 0.7689 0.2813; 0.3630 0.0151 0.2799; 0.1350 0.5151 0.2798; 0.6129 0.3506 0.2597; 0.8851 0.8506 0.2597; 0.8369 0.1009 0.2579; 0.6611 0.6010 0.2579"}}, "run_times": ["a crystal's r²SCAN+rVV10 relaxation in VASP, with steps from PET-MAD (24 atoms): 976 s on 16 vCPUs (Intel Xeon).", "a search of the faces with the learned potential PET-MAD, 3 runs (120 atoms): 256 to 1,095 s each on 16 vCPUs (AMD EPYC, Intel Xeon).", "a film's r²SCAN+rVV10 relaxation in VASP, with steps from PET-MAD (120 atoms): 4,834 s on 32 vCPUs (AMD EPYC).", "relaxations with the learned potential PET-MAD (120 atoms): 28 s on 8 vCPUs (AMD EPYC).", "a film's single points in VASP, in r²SCAN+rVV10, r²SCAN, PBEsol and the LDA, with Bader's charges by critic2 (120 atoms): 5,152 s on 32 vCPUs (Intel Xeon).", "a film's one-shot HSE06 single point in VASP, after one in r²SCAN+rVV10 (120 atoms): 7,496 s on 32 vCPUs (AMD EPYC).", "a crystal's single points in VASP, in r²SCAN+rVV10, r²SCAN, PBEsol and the LDA, with Bader's charges by critic2, 2 runs (24 atoms): 640 to 696 s each on 16 vCPUs (AMD EPYC).", "a crystal's one-shot HSE06 single point in VASP, after one in r²SCAN+rVV10, 2 runs (24 atoms): 318 to 1,116 s each on 16 vCPUs (AMD EPYC, Intel Xeon).", "a crystal's r²SCAN+rVV10 relaxation in VASP, with steps from PET-MAD (6 atoms): 218 s on 8 vCPUs (AMD EPYC).", "a crystal's single points in VASP, in r²SCAN+rVV10, r²SCAN, PBEsol and the LDA, with Bader's charges by critic2 (6 atoms): 170 s on 8 vCPUs (AMD EPYC).", "a crystal's one-shot HSE06 single point in VASP, after one in r²SCAN+rVV10 (6 atoms): 351 s on 8 vCPUs (AMD EPYC)."]}